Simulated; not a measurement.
{"formula": "Na3Ce2NpS6", "space_group": "C2/m", "property": "Mössbauer parameters", "of": {"nucleus": "237Np"}, "method": {"name": "r²SCAN", "program": "dft", "known_error": "In our tests its isomer shifts missed 6 measured ones by 6 mm/s on average, of a range of 92."}, "notes": ["The parameters are for atoms at rest. They are calculated with harder PAW data than usual. Velocities are for the γ ray of 59.54 keV. The coupling is eQVzz, for the ground level's tabulated quadrupole moment Q of +3886 mb (Stone, IAEA, INDC(NDS)-0833, 2021).", "The isomer shift is against NpAl₂, from the density at the nucleus by a straight line that is fitted to the measured shifts of 6 sites. So few sites, of which only one is in a metal, make the known error itself unsure. The one of Np(VI) was missed by 16 mm/s when it was left out of the fit. We haven't compared this nucleus's calculated couplings with measured ones.", "Spin–orbit coupling is left out, which can move the gradients at and beside Ce and Np. In our tests it moved some heavy elements' by next to nothing, and Bi's in Bi₂Se₃ by over half.", "The gradients are those of the magnetic state, whose order, uneven filling of the orbitals or slight distortion can give a site a gradient or an asymmetry that the structure's symmetry forbids.", "The remaining notes are on the crystal's structure and ground state.", "r²SCAN leaves the 4f electron of trivalent Ce at the Fermi level, which can make an insulator a metal. A partly filled 4f shell has several states in r²SCAN, and a calculation can end in one that is up to 0.1 eV per atom above the lowest.", "A partly filled 5f shell has several states in r²SCAN, and a calculation can end in one that is up to 0.1 eV per atom above the lowest, with another gap and another ranking of the magnetic orders.", "The ground state's moments on neptunium are the spins alone, without the orbital moments that spin–orbit coupling brings. The real moments on neptunium, and their order, may be quite different, or they may vanish.", "r²SCAN puts the filled 5f levels of neptunium too high and the empty ones too low, so the real gap may be much wider than r²SCAN's.", "r²SCAN can choose the wrong magnetic order, or give one to a crystal that really has none."], "caution": "The crystal's structure or ground state is in some doubt; see the notes after the results.", "structure": {"cell": {"a": 7.186, "b": 12.447, "c": 7.03, "beta": 109.92}, "sites": [["Na", "2a", 0, 0, 0], ["Na", "4g", 0, 0.3334, 0], ["Ce", "4h", 0, 0.1667, 0.5], ["Np", "2d", 0, 0.5, 0.5], ["S", "4i", 0.2482, 0, 0.7334], ["S", "8j", 0.2429, 0.3352, 0.7344]], "relaxed_in": "r²SCAN", "starting_structure": "a calculated one from the Alexandria database"}, "values": {"sites": {"Np": {"isomer_shift_mm_per_s": 21, "quadrupole_coupling_mm_per_s": null}}}, "ground_state": {"method": "r²SCAN", "program": "dft", "energy_above_hull_meV_per_atom": 0, "magnetic_order": "ferromagnetic", "kind_of_order_is_decided_in_this_method": false}, "notes_on_the_results": {"notes": ["At Np the calculation gives a quadrupole coupling eQVzz of +25.96 mm/s, from Vzz = +13.3 at 56° to its shortest bond (to S) and η = 0.05, with Vzz in 10²¹ V/m².", "No quadrupole coupling is given as a value, since the f shell may be partly filled, and this calculation can't be relied on for which of its orbitals are filled.", "No hyperfine field is given, since at Np it usually comes mostly from the 5f electrons' orbital moment, which needs spin–orbit coupling.", "The remaining notes are on the crystal's structure and ground state.", "The magnetic order is undecided, since the states that were compared may fill their orbitals differently."]}, "run_times": {"this_property": ["r²SCAN single point with electric field gradients (12 atoms, 135 k-points, spin-polarised, 800 eV cutoff): 5.1 min on 16 vCPUs (Intel Xeon)."]}}